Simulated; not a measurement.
{"formula": "SrNi6Zn6", "space_group": "Immm", "property": "relaxed structure and formation energy", "method": {"name": "r²SCAN", "program": "dft", "known_error": "On alloys and other crystals with few anions or none in our tests, it missed measured formation enthalpies by 0.05 eV per atom and volumes by 1.5% on average. Its competing phases and elements may have used any of our builds. Put on one zero, their energies agreed within 0.13 meV per atom in nine of ten, but about one magnetic run in fifty ended in another state."}, "notes": ["A learned potential took the relaxation's first steps, and DFT finished it. No distortion of lower symmetry was looked for, except any that an order of spins or orbitals brings, so the crystal may be unstable against one.", "The hull is built from a list of measured and predicted phases of these elements, in the same method. Most of those were relaxed by a learned potential and then loosely by DFT, which in a few left the potential's cell as it was.", "In our tests the cohesive energies of 22 transition metals missed by 0.4 eV per atom on average, and a compound carries its elements' errors in proportion.", "The states at the Fermi level are averaged over about 0.1 eV.", "A label such as Ni1 counts that element's sites, in the structure's order.", "The formation energy is relative to fcc Sr (ferromagnetic in r²SCAN, unlike the real metal; the moments lower that metal by about 8 meV per Sr atom), ferromagnetic fcc Ni and hcp Zn.", "Our list of phases has no other structure of this formula, so none was compared."], "structure": {"cell": {"a": 4.933, "b": 8.316, "c": 8.599}, "sites": [["Sr", "2a", 0, 0, 0], ["Ni", "4h", 0, 0.2593, 0.5], ["Ni", "8k", 0.25, 0.25, 0.25], ["Zn", "4g", 0, 0.3447, 0], ["Zn", "4i", 0, 0, 0.3523], ["Zn", "4j", 0.5, 0, 0.2107]], "relaxed_in": "r²SCAN", "before_relaxation": {"source": "a calculated one from the Alexandria database", "space_group": "Immm", "cell": {"a": 4.995, "b": 8.447, "c": 8.714}, "sites": [["Sr", "2a", 0, 0, 0], ["Ni", "4h", 0, 0.2601, 0.5], ["Ni", "8k", 0.25, 0.25, 0.25], ["Zn", "4g", 0, 0.3448, 0], ["Zn", "4i", 0, 0, 0.3517], ["Zn", "4j", 0.5, 0, 0.2062]]}}, "values": {"formation_energy_eV_per_atom": -0.177, "energy_above_hull_meV_per_atom": 66, "cohesive_energy_eV_per_atom": 3.14, "band_gap_eV": 0.0, "states_at_fermi_level_per_eV_per_atom": 0.5, "unenhanced_sommerfeld_coefficient_mJ_per_K2_per_mol_of_atoms": 1.18, "density_g_per_cm3": 7.83, "volume_Å3_per_atom": 13.57, "magnetic_order": "none", "dimensions_of_bonding": 3, "is_polar": false, "nearest_neighbours_Å": {"Ni–Zn": 2.44, "Ni–Ni": 2.47, "Zn–Zn": 2.54, "Sr–Zn": 2.87}, "neighbours": {"Sr": "8 Zn (2 at 2.87, 2 at 3.03 and 4 at 3.06 Å) and 12 Ni (4 at 3.18 and 8 at 3.23 Å)", "Ni1": "4 Ni at 2.48 Å, 6 Zn (2 at 2.50, 2 at 2.61 and 2 at 2.70 Å) and 2 Sr at 3.18 Å [distorted icosahedron]", "Ni2": "6 Zn (2 at 2.44, 2 at 2.57 and 2 at 2.60 Å), 4 Ni (2 at 2.47 and 2 at 2.48 Å) and 2 Sr at 3.23 Å [icosahedron]", "Zn1": "7 Zn (1 at 2.58, 2 at 2.80 and 4 at 3.06 Å), 6 Ni (4 at 2.60 and 2 at 2.61 Å) and 1 Sr at 2.87 Å", "Zn2": "6 Ni (2 at 2.50 and 4 at 2.57 Å), 7 Zn (1 at 2.54, 2 at 2.75 and 4 at 3.06 Å) and 1 Sr at 3.03 Å", "Zn3": "6 Ni (4 at 2.44 and 2 at 2.70 Å), 4 Zn (2 at 2.75 and 2 at 2.80 Å) and 2 Sr at 3.06 Å [distorted icosahedron]"}, "lowest_mixture_of_other_formulas": [{"formula": "NiZn", "space_group": "P4/mmm", "share_of_atoms": 0.615, "formation_energy_eV_per_atom": -0.254, "structure_is_from": "the Materials Project"}, {"formula": "SrNi2Zn3", "space_group": "Cmcm", "share_of_atoms": 0.231, "formation_energy_eV_per_atom": -0.267, "structure_is_from": "OQMD"}, {"formula": "SrNi2Zn", "space_group": "R-3m", "share_of_atoms": 0.154, "formation_energy_eV_per_atom": -0.17, "structure_is_from": "OQMD"}], "energy_above_that_mixture_meV_per_atom": 66}, "notes_on_the_results": {"notes": ["No lower state came from starting with parallel or opposed spins."]}, "run_times": {"relaxation_and_ground_state": ["The learned potential PET-OMat, first guess at the structure, which DFT may not use (13 atoms): 10 s on 4 vCPUs (AMD EPYC).", "r²SCAN single point, 6 runs (13 atoms): from 20 s (48 k-points, spin-polarised) to 39 s (180 k-points, spin-polarised, light settings) on 4 vCPUs (Intel Xeon), summing to 2.9 min.", "r²SCAN single point, 5 runs: from 6 s (13 atoms, 500 k-points) to 23 s (13 atoms, 180 k-points, spin-polarised, light settings) on 16 vCPUs, summing to 63 s.", "r²SCAN relaxation (13 atoms, 256 k-points, 6 steps): 8 s on 16 vCPUs (AMD EPYC).", "r²SCAN single point with band energies (13 atoms, 256 k-points, bands at 228 k-points): 22 s on 16 vCPUs (Intel Xeon).", "Together these used 37 vCPU-minutes."]}}